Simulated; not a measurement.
{"formula": "TaRhPtCu", "space_group": "I-4m2", "property": "orbital make-up of the electronic states", "method": {"name": "r²SCAN, with Löwdin's projections of the states", "program": "our DFT code", "known_error": "In our tests on 61 crystals, our DFT code and VASP agreed within 0.05 eV on a centre and 1 point on a share nine times in ten, but another choice of orbitals often changes a share by 10 to 60% of itself, and typically moves a centre by 0.1 eV, or by 0.3 for an early metal's d and 0.7 for a metal's p."}, "notes": ["Our DFT code projects the states on free atoms' orbitals, made orthogonal by Löwdin's method, and our own script averages over energy, so counts and shares are approximate.", "A shell's centre is the mean energy of the middle 80% of its filled states, over all its element's atoms, and its marks are the means around their 10% and 90% points. Its count includes its share of the bonds, so a formally empty shell has one too.", "Energies are from the Fermi level, and states are counted down to −12 eV, or −17 for Ta 5d. A shell may have gaps between its marks, so its centre is a mean and needn't be a level. Weight in a distant band can pull a mark far out, and the centre too.", "Densities of states are of both spins, and are converged to about 5%, except beside narrow peaks and in dips. Those at the Fermi level are averaged over about 0.1 eV, so beside a steep edge they take in its tail.", "The rest of the states lies in shells that aren't named, such as most elements' outer s, or in no orbital, as between the atoms. Most metals' empty p shells aren't projected on, so their neighbours' counts and shares take in part of that weight.", "These states are calculated without spin–orbit coupling, which would split Pt 5d and Ta 5d."], "values": {"filled_shells": {"Ta 5d": {"electrons_per_atom": 3.9, "centre_eV": -3.38, "lower_mark_eV": -6.0, "upper_mark_eV": -0.7}, "Rh 4d": {"electrons_per_atom": 8.3, "centre_eV": -2.9, "lower_mark_eV": -5.5, "upper_mark_eV": -1.2}, "Pt 5d": {"electrons_per_atom": 8.9, "centre_eV": -4.25, "lower_mark_eV": -5.9, "upper_mark_eV": -1.7}, "Cu 3d": {"electrons_per_atom": 9.7, "centre_eV": -3.02, "lower_mark_eV": -4.7, "upper_mark_eV": -1.6}}, "states_at_the_fermi_level_per_eV_per_atom": 0.37, "mean_states_per_eV_per_atom_in_ranges_from_the_fermi_level": {"−1.5 to 0 eV": 0.73, "−0.3 to 0 eV": 0.41, "0 to 0.3 eV": 0.35, "0 to 1.5 eV": 0.44}, "shares_at_the_fermi_level_percent": {"Ta 5d": 38, "Rh 4d": 22, "Pt 5d": 12, "Cu 3d": 8, "the rest": 20}, "states_at_the_fermi_level_per_eV_per_atom_of_its_element": {"Ta 5d": 0.56, "Rh 4d": 0.33, "Pt 5d": 0.18, "Cu 3d": 0.12}}, "structure": {"cell": {"a": 3.941, "c": 7.43}, "sites": [["Ta", "2a", 0, 0, 0], ["Rh", "2c", 0, 0.5, 0.25], ["Pt", "2d", 0, 0.5, 0.75], ["Cu", "2b", 0, 0, 0.5]], "relaxed_in": "r²SCAN", "starting_structure": "a calculated one from the Alexandria database"}, "ground_state": {"method": "r²SCAN", "program": "our DFT code", "energy_above_hull_meV_per_atom": 0, "magnetic_order": "none"}, "notes_on_the_results": {"notes": ["Within 1.5 eV of the Fermi level the density of states, per eV and atom and averaged over about 0.1 eV, is highest (1.53) at the lower end of that range. Within 1.5 eV of the Fermi level it is lowest (0.22) at +0.65 eV."]}, "run_times": {"this_property": ["Our DFT code, r²SCAN single point with density of states (4 atoms, 10×10×10 k-mesh, 19×19×19 k-mesh for the density of states): 40 s on 4 vCPUs (AMD EPYC)."]}}